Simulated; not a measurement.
{"formula": "AgZnGaTe3", "space_group": "Cm", "property": "lattice thermal conductivity", "of": {"temperature_K": 600}, "method": {"name": "the phonons' Boltzmann equation with three-phonon, four-phonon and isotope scattering, and wave-like tunnelling between branches, on forces from r²SCAN+rVV10", "program": "The DFT code, phono3py 4.13 and FourPhonon 1.3, with our own scripts for the force constants", "known_error": "In our tests near 300 K, some in PBEsol, crystals that were too anharmonic for this method or had imaginary modes came out at 0.3 to 4 times the measured value."}, "notes": ["The crystal is taken as perfectly ordered, and any mixing of its elements on one kind of site, as in a solid solution, would usually lower the conductivity, and greatly if their masses differ widely.", "An element's sites are numbered in the order in which the structure lists them.", "Wavevectors q are in the reciprocal axes of the conventional cell.", "The values leave out spin–orbit coupling.", "The remaining notes are on the crystal's structure and ground state.", "r²SCAN+rVV10 puts Cu's and Ag's filled d levels too high, so such a compound's gap is typically 0.6 to 1.1 eV too narrow, and can close.", "With spin–orbit coupling a gap in r²SCAN+rVV10 is usually too narrow, so it needn't be nearer the real one than the gap without."], "caution": "Some of these results are doubtful; see the notes after them.", "values": {"conductivity_W_per_m_K": null}, "structure": {"cell": {"a": 14.475, "b": 4.325, "c": 6.264, "beta": 115.54}, "sites": [["Ag", "2a", 0, 0, 0], ["Zn", "2a", 0.3327, 0, 0.3272], ["Ga", "2a", 0.6645, 0, 0.6748], ["Te", "2a", 0.1719, 0, 0.4286], ["Te", "2a", 0.4971, 0, 0.7254], ["Te", "2a", 0.8269, 0, 0.0819]], "relaxed_in": "r²SCAN+rVV10", "starting_structure": "a calculated one, made by putting other elements into a structure from the Materials Project or the Crystallography Open Database and relaxing it with the learned potential PET-OMat"}, "ground_state": {"method": "r²SCAN+rVV10", "program": "dft", "energy_above_hull_meV_per_atom": 17, "magnetic_order": "none"}, "notes_on_the_results": {"notes": ["The conductivity isn't settled, since in displacements as large as thermal motion's at 600 K the cubic forces are 30.9% of the harmonic ones, and we trust force constants of the lattice at rest only up to 30%. Its phonons' widths are on average 5.7% of their frequencies. The fitted force constants give no imaginary phonon.", "The solution itself came to 1.20 W/(m K), as a mean over directions. That and the figures below may be far off, and count as no values. In our tests, crystals that were too anharmonic mostly came out at 0.4 to 0.9 times their measured conductivities, but CuI at 4 times. The force constants were fitted to the forces in 244 randomly displaced supercells, with Born charges found by perturbation theory with r²SCAN.", "By direction, the solution came to 1.09 W/(m K) along a, 1.40 along b and 1.07 along c, and its principal values are 1.05, 1.16 and 1.40. The lowest lies 26° from c.", "The heat capacity is 1.39 MJ/(m³ K). In displacements as large as classical thermal motion's, the cubic forces are 31% of the harmonic ones. The strongest bonds set that figure, which says little of a loosely held atom. Over all the modes, most of which carry little heat, the phonons' widths are on average 5.7% of their frequencies, and would be 3.1% without four-phonon scattering. Four-phonon collisions make 38% of the scattering of those that carry the heat.", "Half of the heat is carried by phonons below 25 cm⁻¹, and nine tenths below 78, in a spectrum that reaches 231 and whose widest gap runs from 152 to 168. Half is carried by free paths of over 23 nm, in modes that hold 0.65% of the heat capacity. Half is carried by phonons that are faster than 1.7 km/s, and half by those that live longer than 12 ps. These medians follow whichever modes still carry the heat, so more scattering can raise them.", "By frequency, in steps of 10 cm⁻¹ from zero, the shares of the heat are 15, 26, 14, 11, 9, 7, 5, 3, 3 and 2%, with 5% above 100. By branch, counted from the lowest at each wavevector, the first 6 carry 25, 27, 13, 11, 4 and 6%, and the other 12 together 14%.", "These are the 8 modes with the largest shares of the heat on this mesh of 2,210 wavevectors, each with its number of equivalent wavevectors, its frequency, speed and lifetime, and their joint share: branch 3 at q = (1/5, 0, 0), ×2, 19 cm⁻¹, 3.7 km/s, 55 ps, 2.7%; branch 1 at q = (0, 0, 1/13), ×2, 8 cm⁻¹, 1.9 km/s, 220 ps, 2.6%; branch 2 at q = (1/5, 0, 0), ×2, 11 cm⁻¹, 2.1 km/s, 150 ps, 2.4%; branch 1 at q = (1/5, 0, −1/13), ×2, 9 cm⁻¹, 1.8 km/s, 190 ps, 2.2%; branch 2 at q = (0, 1/17, 0), ×2, 9 cm⁻¹, 2.1 km/s, 130 ps, 2.1%; branch 2 at q = (0, 0, 1/13), ×2, 9 cm⁻¹, 1.9 km/s, 160 ps, 2.0%; branch 2 at q = (0, 1/17, 1/13), ×4, 13 cm⁻¹, 2.1 km/s, 66 ps, 1.9%; branch 1 at q = (0, 1/17, 0), ×2, 5 cm⁻¹, 1.4 km/s, 230 ps, 1.7%. The modes nearest Γ also stand for the longer waves that the mesh misses, so their shares, and those of the lowest frequencies, depend on the mesh. The four-phonon rates are sampled at random, so the lifetime and share of a mode that is scattered mostly that way can be far off.", "It would be 73% higher without four-phonon scattering, the same with one isotope of each element, and 1% lower by relaxation times, which treat every collision as resisting the flow. Tunnelling between modes gives 8% of it, or 0.10 W/(m K), which is left out of the shares of the heat above. Our own correction for the longest sound waves, which phono3py's mesh samples poorly, gives 12% of the conductivity. In grains of 100 nm, whose walls scatter every phonon, it is 0.86 W/(m K), or 72% as much. Of the heat in those grains, tunnelling aside, half is carried below 38 cm⁻¹ and nine tenths below 89, and the lowest three branches carry 52%. With the bulk crystal's tunnelling, the conductivity within such a grain is 0.73 W/(m K) along a, 1.11 along b and 0.70 along c. Tunnelling isn't calculated again for the mean values without four-phonon scattering, with one isotope of each element and in grains, but is held at 0.10 W/(m K).", "By the fitted force constants, the lowest optical mode at Γ is 29 cm⁻¹, moving the atoms mostly along b, with 48% of its kinetic energy on Te (24% on Te2 and 16% on Te3) and 38% on Ag; and the lowest mode of the waves that double the cell, at the zone-boundary point q = (1, 0, 0), is 23 cm⁻¹, moving the atoms mostly along b, with 52% of its kinetic energy on Ag and 46% on Te (42% on Te2). Under 40 cm⁻¹ the fit can be off by tens of cm⁻¹, and can hide a weak instability.", "At 600 K its phonons are strongly damped. Heat then also shifts their frequencies, which is left out, and can change the value by a third or more.", "A separate calculation of its harmonic spectrum, by frozen waves, found no imaginary mode at its own wavevectors."]}, "run_times": {"this_property": ["Drawing of randomly displaced supercells: 1 s on 4 vCPUs (AMD EPYC).", "r²SCAN+rVV10 single point, 99 runs: from 8 s (18 atoms, 12 k-points) to 89 s (30 atoms, 24 k-points) on 4 vCPUs, summing to 38 min.", "r²SCAN+rVV10 single point, 149 runs: from 6 s (24 atoms, 12 k-points) to 39 s (24 atoms, 16 k-points) on 16 vCPUs, summing to 30 min.", "r²SCAN DFPT permittivity and Born charges with their ground state (6 atoms, 192 k-points, further k-points of its own for the field's response): 87 s on 16 vCPUs (Intel Xeon).", "phono3py and FourPhonon, phonon Boltzmann transport with three-phonon scattering and randomly sampled four-phonon processes, after a fit of force constants to given forces (6 atoms, 2,210 three-phonon q-points): 5.4 min on 16 vCPUs (AMD EPYC).", "Together these used 12 vCPU-hours."]}}